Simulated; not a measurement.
{"formula": "SrAg3Se3", "space_group": "R-3", "property": "electric field gradients and quadrupole couplings", "method": {"name": "r²SCAN+rVV10", "program": "dft", "known_error": "In our tests on 74 crystals, 83 quadrupole couplings of various elements lay typically 10% from the measured ones, and within 25% four times in five, though small ones can be far off."}, "notes": ["The gradients are for atoms at rest. Vzz is the tensor's principal value of largest size. A coupling is the size of eQVzz/h, for the isotope's tabulated quadrupole moment Q (Stone, IAEA, INDC(NDS)-0833, 2021)."], "caution": "Some of these results are doubtful; see the notes after them.", "structure": {"cell": {"a": 7.476, "c": 21.688}, "sites": [["Ag", "18f", -0.0004, 0.3424, 0.1252], ["Sr", "6c", 0, 0, 0.3335], ["Se", "18f", 0.0002, 0.3266, 0.9181]], "relaxed_in": "r²SCAN+rVV10", "starting_structure": "a calculated one from the Alexandria database"}, "values": {"sites": {"Ag": {"Vzz_1e21_V_per_m2": -1.65, "asymmetry": 0.57}, "Sr": {"Vzz_1e21_V_per_m2": 0.1, "asymmetry": 0.0, "Vzz_axis": "along c", "isotope": "87Sr", "quadrupole_coupling_size_MHz": 0.773, "highest_NQR_line_MHz": 0.129}, "Se": {"Vzz_1e21_V_per_m2": 2.59, "asymmetry": 0.72}}}, "ground_state": {"method": "r²SCAN+rVV10", "program": "dft", "energy_above_hull_meV_per_atom": 100, "magnetic_order": "none"}, "notes_on_the_results": {"notes": ["At Ag and Se, a coarser mesh of k-points may change the gradient by up to a quarter, or by 0.04 × 10²¹ V/m² where it is small."]}, "run_times": {"this_property": ["r²SCAN+rVV10 single point with electric field gradients, 2 runs (14 atoms): 9 s (320 k-points) and 16 s (648 k-points) on 16 vCPUs (AMD EPYC)."]}}